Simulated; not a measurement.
{"formula": "Sc5Ga2Al", "space_group": "I4/mcm", "property": "magnetic moments under pressure", "method": {"name": "r²SCAN, from cells of slightly less and more volume with the shape and atoms relaxed, at 0 K", "program": "dft", "known_error": "In our tests of r²SCAN on three strongly magnetic metals, the net moment's fall with pressure was within 12% of the measured one in two of them, but three times too small in YFe₂, and in 29 crystals whose d ln m/d ln V was 1 or more, another meta-GGA found no magnetic order in half, and typically differed by a factor of two in the rest."}, "caution": "The crystal's structure or ground state is in some doubt; see the notes after the results.", "values": {"log_moment_slope_with_log_volume": 1.92, "hydrostatic_bulk_modulus_GPa": 72.8}, "structure": {"cell": {"a": 7.224, "c": 13.047}, "sites": [["Sc", "4c", 0, 0, 0], ["Sc", "16l", 0.1669, 0.6669, 0.1459], ["Ga", "8h", 0.3727, 0.8727, 0], ["Al", "4a", 0, 0, 0.25]], "relaxed_in": "r²SCAN", "starting_structure": "a calculated one from the Alexandria database"}, "ground_state": {"method": "r²SCAN", "program": "dft", "energy_above_hull_meV_per_atom": 33, "magnetic_order": "ferromagnetic", "kind_of_order_is_decided_in_this_method": false}, "notes_on_the_results": {"notes": ["With 2% less and more volume (steps of 0.02 in ln V), and the shape and atoms relaxed, in the same magnetic order, the pressure changes by +1.51 and −1.40 GPa, which is a bulk modulus of 72.8 GPa. Each 1% of volume changes a by 0.25% and c by 0.50%.", "The integral of the spin density's size, which is 0.11 μB per atom, changes by −3.61% when squeezed and by +4.06% when stretched, so d ln m/d ln V is 1.92. The net moment changes by −0.031 and +0.033 μB per formula unit.", "The remaining notes are on the crystal's structure and ground state.", "The magnetic order is undecided, since the lowest states are too close to rank with confidence. DFT often gives a metal weak moments that the real one lacks, so this one's may not be real."]}, "run_times": {"this_property": ["r²SCAN relaxation in a fixed cell, 7 runs (16 atoms, 245 k-points, spin-polarised): from 35 s (2 steps) to 70 s (3 steps) on 16 vCPUs, summing to 6.5 min."]}}